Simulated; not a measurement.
{"formula": "LaAsO3", "space_group": "R3m", "property": "Bader charges", "method": {"name": "r²SCAN, with Bader's analysis of the density", "program": "our DFT code", "known_error": "In our tests on over 100 crystals, our DFT code's and VASP's mean charges of an element differed by 0.01 e in the median, and by about 0.3 e at most, in perchlorates, where our DFT code's match a calculation with all the electrons."}, "notes": ["A Bader charge is not an oxidation state: in a salt it's usually smaller, and in an alloy it also counts how the atoms share the space.", "Our own script averages the atoms' charges, and gives any maximum of the density on a bond between two like atoms of a non-metal or metalloid to those atoms.", "The remaining notes are on the crystal's structure and ground state.", "The gap in r²SCAN is typically 20 to 30% too narrow, by our tests."], "caution": "The crystal's structure or ground state is in some doubt; see the notes after the results.", "structure": {"cell": {"a": 6.46, "c": 8.37}, "sites": [["La", "3a", 0, 0, 0], ["As", "3a", 0, 0, 0.3627], ["O", "9b", 0.1987, 0.8013, 0.9142]], "relaxed_in": "r²SCAN", "starting_structure": "a calculated one from the Alexandria database"}, "values": {"mean_charges_e": {"La": 2.22, "As": 1.71, "O": -1.31}, "mean_basin_volumes_Å3": {"La": 21.4, "As": 21.5, "O": 18.1}}, "ground_state": {"method": "r²SCAN", "program": "our DFT code", "energy_above_hull_meV_per_atom": 136, "magnetic_order": "none"}, "notes_on_the_results": {"notes": ["The basins leave out 4% of the cell, where the density is under 0.001 electrons per bohr³.", "The remaining notes are on the crystal's structure and ground state.", "The crystal lies 136 meV per atom above another structure of this formula, one from Alexandria in space group P2_1/c.", "Another structure of this formula, one from the Materials Project in space group P2_1/m, lies 132 meV per atom below the crystal."]}, "run_times": {"this_property": ["Our DFT code, r²SCAN single point with Bader charges (5 atoms, 500 k-points): 19 s on 4 vCPUs (Intel Xeon)."]}}